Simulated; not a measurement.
{"formula": "C18H14Cl2N2Pd", "space_group": "C2/c", "property": "band gap", "method": {"name": "HSE06, without phonons or spin–orbit coupling, but for the values that name the coupling", "program": "dft", "known_error": ""}, "notes": ["If this gap lies between the filled and the empty d levels of Pd, excitations within that shell can absorb light far below it.", "Coordinates of k are in the reciprocal axes of the conventional cell."], "values": {"band_gap_eV": 3.59, "gap_type": "indirect", "valence_top_at": "zone-boundary point k = (1, 0, 0)", "conduction_bottom_at": "zone-boundary point k = (0.5, 0.5, −0.5)", "least_direct_gap_eV": 3.65, "least_direct_gap_at": "zone-boundary point k = (0.5, 0.5, 0)", "band_gap_with_spin_orbit_eV": 3.55}, "structure": {"cell": {"a": 16.123, "b": 6.798, "c": 15.808, "beta": 117.44}, "sites": [["N", "8f", 0.1091, 0.1848, 0.0337], ["H", "8f", 0.021, 0.3896, 0.9405], ["H", "8f", 0.0509, 0.5077, 0.713], ["H", "8f", 0.0818, 0.1712, 0.7855], ["H", "8f", 0.1426, 0.3571, 0.4779], ["H", "8f", 0.1591, 0.1541, 0.6238], ["H", "8f", 0.1791, 0.2563, 0.2581], ["H", "8f", 0.1915, 0.0643, 0.4], ["Pd", "4a", 0, 0, 0], ["C", "8f", 0.0925, 0.3605, 0.9931], ["C", "8f", 0.1206, 0.4629, 0.7646], ["C", "8f", 0.1371, 0.2791, 0.805], ["C", "8f", 0.1621, 0.5032, 0.015], ["C", "8f", 0.1942, 0.4008, 0.2908], ["C", "8f", 0.1978, 0.1359, 0.1001], ["C", "8f", 0.2163, 0.051, 0.6433], ["C", "8f", 0.228, 0.2256, 0.874], ["C", "8f", 0.2482, 0.04, 0.9186], ["Cl", "8f", 0.0102, 0.1096, 0.3668]], "relaxed_in": "r²SCAN+rVV10", "starting_structure": "a measured one from the Crystallography Open Database"}, "ground_state": {"method": "r²SCAN+rVV10", "program": "dft", "energy_above_hull_meV_per_atom": 204, "band_gap_eV": 2.52, "magnetic_order": "none"}, "notes_on_the_results": {"notes": ["The gap with spin–orbit coupling is HSE06's, less the 0.04 eV that the coupling takes from the gap in r²SCAN on this structure."]}, "run_times": {"this_property": ["HSE06 single point with band energies (74 atoms, 15 k-points, bands at 8 k-points): 59 s on 32 vCPUs (Intel Xeon).", "r²SCAN single point, 2 runs (74 atoms): 11 s (15 k-points) and 13 s (64 k-points) on 16 vCPUs.", "r²SCAN single point with band energies, 3 runs (74 atoms, 15 k-points): from 15 s (bands at 17 k-points) to 49 s (bands at 61 k-points) on 16 vCPUs, summing to 82 s.", "r²SCAN+SOC single point with band energies (74 atoms, 15 k-points, with a search for the band edges over many further k-points): 27 s on 16 vCPUs (AMD EPYC).", "Together these used 67 vCPU-minutes.", "Of these, the runs added for a study of the band edges with spin–orbit coupling (methods run: r²SCAN, r²SCAN+SOC) used 35 vCPU-minutes.", "A calculation may also rest on runs that weren't added for it."]}}